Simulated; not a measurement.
{"formula": "YMg4Pt5", "space_group": "P4/mmm", "property": "Bader charges", "method": {"name": "r²SCAN, with Bader's analysis of the density", "program": "our DFT code", "known_error": "In our tests on over 100 crystals, our DFT code's and VASP's mean charges of an element differed by 0.01 e in the median, and by about 0.3 e at most, in perchlorates, where our DFT code's match a calculation with all the electrons."}, "notes": ["A Bader charge is not an oxidation state: in a salt it's usually smaller, and in an alloy it also counts how the atoms share the space.", "Our own script averages the atoms' charges, and gives any maximum of the density on a bond between two like atoms of a non-metal or metalloid to those atoms.", "Electrons between the atoms, as in an electride, count as an atom's unless the density has a maximum there.", "The values leave out spin–orbit coupling."], "values": {"mean_charges_e": {"Y": 1.73, "Mg": 1.62, "Pt": -1.65}, "mean_basin_volumes_Å3": {"Y": 13.3, "Mg": 5.3, "Pt": 26.6}}, "structure": {"cell": {"a": 3.327, "c": 15.138}, "sites": [["Y", "1a", 0, 0, 0], ["Mg", "2g", 0, 0, 0.2134], ["Mg", "2g", 0, 0, 0.4044], ["Pt", "1d", 0.5, 0.5, 0.5], ["Pt", "2h", 0.5, 0.5, 0.115], ["Pt", "2h", 0.5, 0.5, 0.3071]], "relaxed_in": "r²SCAN", "starting_structure": "a calculated one from the Alexandria database"}, "ground_state": {"method": "r²SCAN", "program": "our DFT code", "energy_above_hull_meV_per_atom": 62, "magnetic_order": "none"}, "run_times": {"this_property": ["Our DFT code, r²SCAN single point with Bader charges (10 atoms, 512 k-points): 22 s on 4 vCPUs (AMD EPYC)."]}}